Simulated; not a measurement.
{"series": "A free film of ZrO2 with faces that come from the fluorite cube's {111}, 5 layers of cations thick, at its crystal's own lattice, with 4 × (O added as a peroxide) on each face of the cell", "what_changes": "the phase and its face", "about": "These values are gathered from the members' own records, and the series may have further members that aren't given here. A pair of members is compared in the methods that have both. The methods disagree on it if two put it in opposite orders, each by more than any stated margin, and it's otherwise too close to tell if one is within that margin. Signs are counted likewise. A percentage is null where the mean size is within the margin. Agreement between methods doesn't show that they're right.", "quantities": [{"quantity": "the mean surface energy of its two faces, against free O2 at 0 K, in J/m²", "methods_and_checks": ["Single points, in VASP unless another code is named, on r²SCAN+rVV10 structures that the learned potential PET-MAD searched, at 0 K with static nuclei. One-shot HSE06 is HSE06's energy and levels on r²SCAN+rVV10's orbitals, without self-consistency. It hasn't been checked against measurements. A search with twice the effort, from another seed, found a lower form, by over 0.02 J/m², in 3 of 34 films with an ending or moved ions that keep their phase. The largest gain was 0.09 J/m², or 8% of their mean surface energy. The records give the forms so found, but a film with no such start may have missed as much."], "members": [{"member": "monoclinic (P2₁/c), (-111)", "note": "A triplet of the film was tried, and didn't converge.", "r²SCAN+rVV10": 2.147, "r²SCAN": 2.086, "PBEsol": 1.753, "LDA": 1.52, "one-shot HSE06": 2.175}, {"member": "monoclinic (P2₁/c), (111)", "r²SCAN+rVV10": 2.026, "r²SCAN": 1.945, "PBEsol": 1.652, "LDA": 1.449, "one-shot HSE06": 2.031}, {"member": "polar orthorhombic (Pca2₁), (111)", "note": "Its faces have over 11 μC/cm² of uncancelled charge. A triplet of the film was tried, and didn't converge."}, {"member": "tetragonal (P4₂/nmc), (101)", "note": "A film that we count as having left this phase is 0.03 J/m² lower in r²SCAN+rVV10. A triplet of the film was tried, and didn't converge.", "r²SCAN+rVV10": 2.119, "r²SCAN": 2.021, "PBEsol": 1.722, "LDA": 1.536, "one-shot HSE06": 2.101}], "agreement": {"margin": 0.02, "all methods": {"on_each_member's_sign": {"agree": 3, "disagree": 0}, "on_each_pair's_order": {"agree": 2, "disagree": 0, "too_close_to_tell": 1}}, "r²SCAN against r²SCAN+rVV10": {"on_each_member's_sign": {"agree": 3, "disagree": 0}, "on_each_pair's_order": {"agree": 3, "disagree": 0}, "mean_difference": -0.08, "mean_absolute_difference_as_percent_of_the_mean_size": 3.8, "mean_absolute_difference_in_changes_between_members_as_percent_of_their_mean_size": 30.6}, "PBEsol against r²SCAN+rVV10": {"on_each_member's_sign": {"agree": 3, "disagree": 0}, "on_each_pair's_order": {"agree": 3, "disagree": 0}, "mean_difference": -0.388, "mean_absolute_difference_as_percent_of_the_mean_size": 18.5, "mean_absolute_difference_in_changes_between_members_as_percent_of_their_mean_size": 19.0}, "LDA against r²SCAN+rVV10": {"on_each_member's_sign": {"agree": 3, "disagree": 0}, "on_each_pair's_order": {"agree": 2, "disagree": 0, "too_close_to_tell": 1}, "mean_difference": -0.596, "mean_absolute_difference_as_percent_of_the_mean_size": 28.4, "mean_absolute_difference_in_changes_between_members_as_percent_of_their_mean_size": 41.3}, "one-shot HSE06 against r²SCAN+rVV10": {"on_each_member's_sign": {"agree": 3, "disagree": 0}, "on_each_pair's_order": {"agree": 3, "disagree": 0}, "mean_difference": 0.005, "mean_absolute_difference_as_percent_of_the_mean_size": 0.8, "mean_absolute_difference_in_changes_between_members_as_percent_of_their_mean_size": 38.0}}}, {"quantity": "the film's energy over the compound's usual crystal, against free O2 at 0 K, in meV per cation", "methods_and_checks": ["Single points, in VASP unless another code is named, on r²SCAN+rVV10 structures that the learned potential PET-MAD searched, at 0 K with static nuclei. One-shot HSE06 is HSE06's energy and levels on r²SCAN+rVV10's orbitals, without self-consistency. It hasn't been checked against measurements. A search with twice the effort, from another seed, found a lower form, by over 0.02 J/m², in 3 of 34 films with an ending or moved ions that keep their phase. The largest gain was 0.09 J/m², or 8% of their mean surface energy. The records give the forms so found, but a film with no such start may have missed as much."], "members": [{"member": "monoclinic (P2₁/c), (-111)", "note": "A triplet of the film was tried, and didn't converge.", "r²SCAN+rVV10": 594.7, "r²SCAN": 577.8, "PBEsol": 485.6, "LDA": 421.2, "one-shot HSE06": 602.6}, {"member": "monoclinic (P2₁/c), (111)", "r²SCAN+rVV10": 624.8, "r²SCAN": 599.9, "PBEsol": 509.5, "LDA": 446.9, "one-shot HSE06": 626.5}, {"member": "polar orthorhombic (Pca2₁), (111)", "note": "Its faces have over 11 μC/cm² of uncancelled charge. A triplet of the film was tried, and didn't converge.", "r²SCAN+rVV10": 656.9, "r²SCAN": 644.5, "PBEsol": 557.6, "LDA": 489.3, "one-shot HSE06": 680.0}, {"member": "tetragonal (P4₂/nmc), (101)", "note": "A film that we count as having left this phase is 0.03 J/m² lower in r²SCAN+rVV10. A triplet of the film was tried, and didn't converge.", "r²SCAN+rVV10": 662.2, "r²SCAN": 653.5, "PBEsol": 567.5, "LDA": 490.7, "one-shot HSE06": 692.8}], "agreement": {"margin": 3.0, "all methods": {"on_each_member's_sign": {"agree": 4, "disagree": 0}, "on_each_pair's_order": {"agree": 5, "disagree": 0, "too_close_to_tell": 1}}, "r²SCAN against r²SCAN+rVV10": {"on_each_member's_sign": {"agree": 4, "disagree": 0}, "on_each_pair's_order": {"agree": 6, "disagree": 0}, "mean_difference": -15.7, "mean_absolute_difference_as_percent_of_the_mean_size": 2.5, "mean_absolute_difference_in_changes_between_members_as_percent_of_their_mean_size": 22.6}, "PBEsol against r²SCAN+rVV10": {"on_each_member's_sign": {"agree": 4, "disagree": 0}, "on_each_pair's_order": {"agree": 6, "disagree": 0}, "mean_difference": -105.0, "mean_absolute_difference_as_percent_of_the_mean_size": 16.5, "mean_absolute_difference_in_changes_between_members_as_percent_of_their_mean_size": 30.5}, "LDA against r²SCAN+rVV10": {"on_each_member's_sign": {"agree": 4, "disagree": 0}, "on_each_pair's_order": {"agree": 5, "disagree": 0, "too_close_to_tell": 1}, "mean_difference": -173.0, "mean_absolute_difference_as_percent_of_the_mean_size": 27.2, "mean_absolute_difference_in_changes_between_members_as_percent_of_their_mean_size": 14.0}, "one-shot HSE06 against r²SCAN+rVV10": {"on_each_member's_sign": {"agree": 4, "disagree": 0}, "on_each_pair's_order": {"agree": 6, "disagree": 0}, "mean_difference": 15.8, "mean_absolute_difference_as_percent_of_the_mean_size": 2.5, "mean_absolute_difference_in_changes_between_members_as_percent_of_their_mean_size": 43.4}}}, {"quantity": "the film's gap, in eV", "methods_and_checks": ["Single points, in VASP unless another code is named, on r²SCAN+rVV10 structures that the learned potential PET-MAD searched, at 0 K with static nuclei. One-shot HSE06 is HSE06's energy and levels on r²SCAN+rVV10's orbitals, without self-consistency. The crystals' ionisation energies in HSE06, one-shot or self-consistent, against 9 from photoemission on oxides and GaN: 7% off on average (our mark is 10%), and 3 are too large in size; the changes between them are 71% off (mark 50%), and 24 of 27 go the right way. This missed our marks. A search with twice the effort, from another seed, found a lower form, by over 0.02 J/m², in 3 of 34 films with an ending or moved ions that keep their phase. The largest gain was 0.09 J/m², or 8% of their mean surface energy. The records give the forms so found, but a film with no such start may have missed as much. One-shot gaps are wider than self-consistent ones by 10% in TiO2, 32% in CeO2, and within 5% of them in our other compounds that had both."], "members": [{"member": "monoclinic (P2₁/c), (-111)", "note": "A triplet of the film was tried, and didn't converge.", "r²SCAN+rVV10": 2.79, "one-shot HSE06": 4.15}, {"member": "monoclinic (P2₁/c), (111)", "r²SCAN+rVV10": 3.65, "one-shot HSE06": 5.08}, {"member": "polar orthorhombic (Pca2₁), (111)", "note": "Its faces have over 11 μC/cm² of uncancelled charge. A triplet of the film was tried, and didn't converge.", "r²SCAN+rVV10": 2.26, "one-shot HSE06": 3.68}, {"member": "tetragonal (P4₂/nmc), (101)", "note": "A film that we count as having left this phase is 0.03 J/m² lower in r²SCAN+rVV10. A triplet of the film was tried, and didn't converge.", "r²SCAN+rVV10": 3.24, "one-shot HSE06": 4.68}], "agreement": {"margin": 0.05, "one-shot HSE06 against r²SCAN+rVV10": {"on_each_member's_sign": {"agree": 4, "disagree": 0}, "on_each_pair's_order": {"agree": 6, "disagree": 0}, "mean_difference": 1.41, "mean_absolute_difference_as_percent_of_the_mean_size": 47.3, "mean_absolute_difference_in_changes_between_members_as_percent_of_their_mean_size": 5.4}}}, {"quantity": "the crystal's ionisation energy through the film's faces, as their mean, in eV", "methods_and_checks": ["Single points, in VASP unless another code is named, on r²SCAN+rVV10 structures that the learned potential PET-MAD searched, at 0 K with static nuclei. One-shot HSE06 is HSE06's energy and levels on r²SCAN+rVV10's orbitals, without self-consistency. The crystals' ionisation energies in HSE06, one-shot or self-consistent, against 9 from photoemission on oxides and GaN: 7% off on average (our mark is 10%), and 3 are too large in size; the changes between them are 71% off (mark 50%), and 24 of 27 go the right way. This missed our marks. A search with twice the effort, from another seed, found a lower form, by over 0.02 J/m², in 3 of 34 films with an ending or moved ions that keep their phase. The largest gain was 0.09 J/m², or 8% of their mean surface energy. The records give the forms so found, but a film with no such start may have missed as much. One-shot gaps are wider than self-consistent ones by 10% in TiO2, 32% in CeO2, and within 5% of them in our other compounds that had both."], "members": [{"member": "monoclinic (P2₁/c), (-111)", "note": "A triplet of the film was tried, and didn't converge.", "r²SCAN+rVV10": 8.81, "one-shot HSE06": 9.54}, {"member": "monoclinic (P2₁/c), (111)", "r²SCAN+rVV10": 7.83, "one-shot HSE06": 8.56}, {"member": "polar orthorhombic (Pca2₁), (111)", "note": "Its faces have over 11 μC/cm² of uncancelled charge. A triplet of the film was tried, and didn't converge."}, {"member": "tetragonal (P4₂/nmc), (101)", "note": "A film that we count as having left this phase is 0.03 J/m² lower in r²SCAN+rVV10. A triplet of the film was tried, and didn't converge.", "r²SCAN+rVV10": 7.96, "one-shot HSE06": 8.68}], "agreement": {"margin": 0.05, "one-shot HSE06 against r²SCAN+rVV10": {"on_each_member's_sign": {"agree": 3, "disagree": 0}, "on_each_pair's_order": {"agree": 3, "disagree": 0}, "mean_difference": 0.727, "mean_absolute_difference_as_percent_of_the_mean_size": 8.9, "mean_absolute_difference_in_changes_between_members_as_percent_of_their_mean_size": 1.0}}}, {"quantity": "the energy of the change from the bare film, against free O2 at 0 K, in eV for each (O added as a peroxide)", "methods_and_checks": ["Single points, in VASP unless another code is named, on r²SCAN+rVV10 structures that the learned potential PET-MAD searched, at 0 K with static nuclei. One-shot HSE06 is HSE06's energy and levels on r²SCAN+rVV10's orbitals, without self-consistency. It hasn't been checked against measurements. A search with twice the effort, from another seed, found a lower form, by over 0.02 J/m², in 3 of 34 films with an ending or moved ions that keep their phase. The largest gain was 0.09 J/m², or 8% of their mean surface energy. The records give the forms so found, but a film with no such start may have missed as much."], "members": [{"member": "monoclinic (P2₁/c), (-111)", "note": "A triplet of the film was tried, and didn't converge.", "r²SCAN+rVV10": 0.543, "r²SCAN": 0.655, "PBEsol": 0.465, "LDA": 0.157, "one-shot HSE06": 0.784}, {"member": "monoclinic (P2₁/c), (111)", "r²SCAN+rVV10": 0.356, "r²SCAN": 0.466, "PBEsol": 0.285, "LDA": -0.054, "one-shot HSE06": 0.608}, {"member": "polar orthorhombic (Pca2₁), (111)", "note": "Its faces have over 11 μC/cm² of uncancelled charge. A triplet of the film was tried, and didn't converge.", "r²SCAN+rVV10": 0.421, "r²SCAN": 0.524, "PBEsol": 0.341, "LDA": 0.028, "one-shot HSE06": 0.655}, {"member": "tetragonal (P4₂/nmc), (101)", "note": "A film that we count as having left this phase is 0.03 J/m² lower in r²SCAN+rVV10. A triplet of the film was tried, and didn't converge.", "r²SCAN+rVV10": 0.467, "r²SCAN": 0.555, "PBEsol": 0.377, "LDA": 0.089, "one-shot HSE06": 0.667}], "agreement": {"margin": 0.03, "all methods": {"on_each_member's_sign": {"agree": 2, "disagree": 1, "too_close_to_tell": 1}, "on_each_pair's_order": {"agree": 5, "disagree": 0, "too_close_to_tell": 1}}, "r²SCAN against r²SCAN+rVV10": {"on_each_member's_sign": {"agree": 4, "disagree": 0}, "on_each_pair's_order": {"agree": 6, "disagree": 0}, "mean_difference": 0.103, "mean_absolute_difference_as_percent_of_the_mean_size": 23.1, "mean_absolute_difference_in_changes_between_members_as_percent_of_their_mean_size": 13.0}, "PBEsol against r²SCAN+rVV10": {"on_each_member's_sign": {"agree": 4, "disagree": 0}, "on_each_pair's_order": {"agree": 6, "disagree": 0}, "mean_difference": -0.0798, "mean_absolute_difference_as_percent_of_the_mean_size": 17.9, "mean_absolute_difference_in_changes_between_members_as_percent_of_their_mean_size": 9.7}, "LDA against r²SCAN+rVV10": {"on_each_member's_sign": {"agree": 2, "disagree": 1, "too_close_to_tell": 1}, "on_each_pair's_order": {"agree": 6, "disagree": 0}, "mean_difference": -0.392, "mean_absolute_difference_as_percent_of_the_mean_size": 87.7, "mean_absolute_difference_in_changes_between_members_as_percent_of_their_mean_size": 17.0}, "one-shot HSE06 against r²SCAN+rVV10": {"on_each_member's_sign": {"agree": 4, "disagree": 0}, "on_each_pair's_order": {"agree": 5, "disagree": 0, "too_close_to_tell": 1}, "mean_difference": 0.232, "mean_absolute_difference_as_percent_of_the_mean_size": 51.9, "mean_absolute_difference_in_changes_between_members_as_percent_of_their_mean_size": 26.9}}}, {"quantity": "the mean surface stress, in N/m", "methods_and_checks": ["Single points, in VASP unless another code is named, on r²SCAN+rVV10 structures that the learned potential PET-MAD searched, at 0 K with static nuclei. One-shot HSE06 is HSE06's energy and levels on r²SCAN+rVV10's orbitals, without self-consistency. It hasn't been checked against measurements. A search with twice the effort, from another seed, found a lower form, by over 0.02 J/m², in 3 of 34 films with an ending or moved ions that keep their phase. The largest gain was 0.09 J/m², or 8% of their mean surface energy. The records give the forms so found, but a film with no such start may have missed as much."], "members": [{"member": "monoclinic (P2₁/c), (-111)", "note": "A triplet of the film was tried, and didn't converge.", "r²SCAN+rVV10": -1.75}, {"member": "monoclinic (P2₁/c), (111)", "r²SCAN+rVV10": -0.5}, {"member": "polar orthorhombic (Pca2₁), (111)", "note": "Its faces have over 11 μC/cm² of uncancelled charge. A triplet of the film was tried, and didn't converge."}, {"member": "tetragonal (P4₂/nmc), (101)", "note": "A film that we count as having left this phase is 0.03 J/m² lower in r²SCAN+rVV10. A triplet of the film was tried, and didn't converge.", "r²SCAN+rVV10": -1.33}]}]}